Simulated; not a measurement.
{"formula": "CH3CsN2O", "space_group": "P2_12_12_1", "property": "vacancy", "of": {"defect": "Cs vacancy", "charge": 0}, "method": {"name": "r²SCAN+rVV10 supercell, relaxed in a fixed cell", "program": "dft", "known_error": "In 25 pure metals the vacancy's energy was 0.3 eV from the measured one on average and up to 1.1 eV off, and five vacancies other than O's in compounds with a gap were 0.2 to 1.1 eV too low; no alloy or metallic compound was checked, and of magnetic compounds only two oxides, whose O vacancies were 0.3 and 0.9 eV too high."}, "notes": ["It is in a supercell of 128 atoms that repeats every 12.7 Å.", "In the compound the chemical potential of Cs is at most its element's, and wherever it is lower, the vacancy costs less by as much.", "Only the neutral defect was calculated, though in a crystal with a gap a charged one may cost less.", "The remaining notes are on the crystal's structure and ground state.", "The gap in r²SCAN+rVV10 is typically 20 to 30% too narrow, by our tests."], "structure": {"cell": {"a": 6.37, "b": 7.179, "c": 8.81}, "sites": [["Cs", "4a", 0.1526, 0.0761, 0.1279], ["C", "4a", 0.1911, 0.5842, 0.0489], ["O", "4a", 0.0406, 0.4682, 0.0627], ["N", "4a", 0.1762, 0.393, 0.6719], ["N", "4a", 0.2179, 0.6859, 0.9238], ["H", "4a", 0.0402, 0.3198, 0.6544], ["H", "4a", 0.1555, 0.229, 0.439], ["H", "4a", 0.181, 0.4929, 0.7549]], "relaxed_in": "r²SCAN+rVV10", "starting_structure": "a calculated one from the Materials Project"}, "values": {"formation_energy_with_its_atom_put_in_its_element_eV": 4.86, "the_same_with_no_atom_moved_eV": 5.16, "element_as": "bcc Cs (space group Im-3m)", "change_of_net_moment_muB": 1.0}, "ground_state": {"method": "r²SCAN+rVV10", "program": "dft", "energy_above_hull_meV_per_atom": 4, "magnetic_order": "none"}, "notes_on_the_results": {"notes": ["Relaxing moves the nearest atoms: 8 H by between 0.63 Å inwards and 0.21 Å outwards; 3 O by between 0.11 Å inwards and 0.13 Å outwards; 4 N by between 0.22 Å inwards and 0.16 Å outwards; 1 C by 0.07 Å outwards. The distances that shorten by 0.4 Å or more, to under 3.6 Å, are 1 H–O from 2.25 to 1.81 Å and 1 N–O from 3.23 to 2.74 Å.", "The crystal's gap in r²SCAN+rVV10 is 4.85 eV, and the vacancy leaves 1.0 empty states in it, about 0.4 eV above the valence band.", "A learned potential (PET-OMat) gave DFT its first guess, and found no other low minimum by pushing the atoms around this vacancy. From the undistorted crystal, DFT reached the same energy."]}, "run_times": {"this_property": ["The learned potential PET-OMat, relaxations of a supercell with a vacancy (127 atoms, 1 defect position): 5.8 min on 16 vCPUs (AMD EPYC).", "r²SCAN+rVV10 relaxation in a fixed cell, 5 runs (4 k-points): from 45 s (128 atoms, 6 steps) to 4.4 min (127 atoms, spin-polarised, 19 steps) on 16 vCPUs (Intel Xeon), summing to 11 min.", "r²SCAN+rVV10 single point, 8 runs: from 9 s (32 atoms, 64 k-points) to 2.5 min (127 atoms, 16 k-points, spin-polarised) on 16 vCPUs, summing to 9.1 min.", "r²SCAN+rVV10 single point (32 atoms, 16 k-points): 17 s on 4 vCPUs (Intel Xeon).", "Together these used 7.0 vCPU-hours.", "Its runs, timed or not, include those on the perfect crystal, but not any shared ones behind its element's energy."]}}